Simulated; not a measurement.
{"title": "On Fe(110) with an adatom, one Fe atom takes 2 Cl and then 1 NH₃", "sort": "ligands on a metal's adatom", "process": "A model of a step in thermal atomic layer etching. Materials and reagents are varied systematically, so this pair needn't be a known or workable etch.", "surface": "Fe(110) with an adatom. The reacting atom is the added Fe. It starts with 4 Fe as neighbours.", "notation": "Each energy is that of its equation's right side less the left, so it's negative where energy is released. What isn't in square brackets is a gas.", "series": [{"series": "On metals with an adatom, a metal atom takes 2 Cl and then 1 NH₃", "what_changes": "the surface", "here": "Fe(110) with an adatom"}, {"series": "On Fe(110) with an adatom, one Fe atom takes 2 Cl and then 1 of a neutral base", "what_changes": "the ligand", "here": "NH₃"}, {"series": "On Fe(110) with an adatom, one Fe atom takes 2 Cl and then one NH₃ after another", "what_changes": "their number", "here": 1}], "method": {"slab": "The slab was cut from the crystal at r²SCAN+rVV10's lattice, with 3 atomic layers, of which the lowest is held at the bulk's places. One further atom sits where the crystal would go on. For this record DFT relaxed all but the 25 held atoms of the slab's 76 (Fe₇₆), in a periodic cell of 14.27 by 12.36 Å at 55° (1.44 nm²) that is 25 Å high.", "dft": "Plane-wave PAW DFT in our DFT code, with a cutoff of 570 eV (around which the plane waves fade out), a 3×3 mesh of k-points centred on Γ, Gaussian smearing of 0.1 eV and a dipole correction. Each gas is one molecule in a box, at the same cutoff. Structures were converged on r²SCAN+rVV10's own forces, to 0.03 eV/Å unless a doubt says otherwise, by our optimiser, in which a learned potential only chooses the next point. Each energy is then a single point with a search for lower electronic states, magnetic ones included. That search keeps the metal's magnetic order.", "search": "Each changed surface was searched with the potential PET-MAD-S 1.6, learned from r²SCAN without spin, with D3(BJ) added, in 144 to 192 relaxations from random starts, short hot dynamics and ligands placed anew. The lowest forms were then annealed and ranked again by a second learned potential, for further starts. Only forms in which every ligand is whole and bonded to the reacting atom, and no other metal atom has moved by over 1.6 Å, were counted. Each ligand also had to be no more than 0.3 Å further from the adatom than from the terrace. Molecules' shapes and spins were searched with the learned potential OrbMol-v2. DFT relaxed the lowest one or few of each, and its own lowest is given. A lower form may exist.", "crystal": "The bulk crystal is Fe in the space group Im-3m, relaxed in r²SCAN+rVV10, with a 23×23×23 mesh of k-points."}, "known_errors": ["This sort of step hasn't been checked against measurements on surfaces.", "A search with twice the effort and another seed led DFT to a form of one of the changed surfaces over 0.1 eV lower in 11 of 46 repeated cases (by up to 1.33 eV). Those repeats were made without any deeper search. On halides, slabs with 1.5 to 2.1 times the atoms changed 12 cases' energies by 0.076 eV on average (2.1% of their mean size), and by at most 0.22. VASP, on the same structures and where it found the same total moments, changed 26 cases' energies by 0.035 eV on average (1.3% of their mean size), and by at most 0.18. A finer k-mesh changed 24 cases' energies by 0.007 eV on average (0.2% of their mean size), and by at most 0.08.", "Molecules and crystals passed our check of the changes between like cases, against measured or tabulated enthalpies, which include the vibrations that these energies lack. r²SCAN+rVV10's mean errors, with their shares of the enthalpies' mean size, were 0.17 eV (5%) for 19 sublimations of halides, 0.10 eV (9%) for 13 gaseous dimers and adducts, 0.31 eV (33%) for 9 gas reactions that each exchange two to four F for Cl (half of it from InF₃ alone) and 0.33 eV (35%) for 4 reactions that form gaseous acetylacetonates. In the first two groups its values mostly lie above the enthalpies. On r²SCAN+rVV10's structures the four shares were 4, 8, 50 and 52% in HSE06-D3(BJ); 11, 10, 39 and 46% in rev-vdW-DF2; 43, 42, 41 and 53% in RPBE; 4, 5, 35 and 24% in ωB97M-V.", "Energies are electronic ones, extrapolated to no smearing, with no zero-point, thermal or entropy terms and no spin–orbit coupling. They hold for this slab and coverage, and the slab's size wasn't varied for this case.", "These are differences between minima. No barrier was calculated, nor any decomposition of the ligands, and each gas is the one written molecule, though some would condense or form larger ones."], "values": [{"quantity": "energy of the whole removal from this site", "definition": "[the starting surface] + 2 HCl + NH₃ → [the surface without its Fe atom] + FeCl₂(NH₃) + H₂", "eV": {"r²SCAN+rVV10": -1.31, "rev-vdW-DF2": -0.99, "RPBE": -1.15}, "agreement": "The 2 methods with dispersion agree on the sign, and span 0.32 eV, or 24% of r²SCAN+rVV10's value. RPBE, without dispersion, has the same sign as r²SCAN+rVV10."}, {"quantity": "energy of the whole removal from the bulk crystal", "definition": "[one Fe atom's share of the bulk crystal] + 2 HCl + NH₃ → FeCl₂(NH₃) + H₂", "eV": {"r²SCAN+rVV10": -0.72, "rev-vdW-DF2": -0.16, "RPBE": -0.47}, "agreement": "The 2 methods with dispersion agree on the sign, and span 0.56 eV, or 78% of r²SCAN+rVV10's value. RPBE, without dispersion, has the same sign as r²SCAN+rVV10."}], "notes": ["DFT gave no minimum for the Fe atom with 2 Cl and 1 NH₃ on it. As it relaxed the proposed forms, a ligand was no longer bonded to the reacting atom. So the values that need it aren't given.", "In the search for the surface with 2 Cl on its Fe atom, the learned potential met a form 0.27 eV below its own lowest, in which a ligand was no longer bonded to the reacting atom, and which DFT didn't calculate. That form was passed over, so the state may be metastable."], "states": {"about": "All of these are r²SCAN+rVV10's, unless a key names another method. An atom's number is its place in the cell, and a bonded neighbour is any atom within about 1.3 times the sum of the covalent radii. Atoms' moments are Hirshfeld's. Where a molecule has no bound empty level, its LUMO is a state of its box. A d band's centre is taken from 10 eV below the Fermi level to 5 eV above. The dipole is the whole cell's, and is positive where its positive end is on top. Numbers differ from state to state. Positions are those of the reacting atom, its ligands and their bonded neighbours, or of the atoms around a vacancy, with the vacuum along +z.", "each": [{"state": "the starting surface", "formula": "Fe₇₆", "bonded_neighbours_Å": {"Fe76": "Fe63 2.33, Fe64 2.33, Fe59 2.61, Fe68 2.61"}, "bonds_that_tie_it_to_the_surface_Å": {"Fe76": [2.33, 2.33, 2.61, 2.61]}, "bader_charges_e": {"Fe76": 0.1}, "moments_muB": {"cell": 213.09, "Fe76": 3.38}, "work_function_eV": 4.7, "d_band_centres_from_the_fermi_level_eV": {"Fe76": -1.51}, "cell's_moment_by_method_muB": {"r²SCAN+rVV10": 213.1, "rev-vdW-DF2": 197.6, "RPBE": 199.4}, "dipole_e_Å": 0.22, "positions_Å": "Fe59 9.99 2.06 10.01; Fe63 8.53 4.04 9.91; Fe64 11.45 4.04 9.91; Fe68 9.99 6.02 10.01; Fe76 9.99 4.03 11.72"}, {"state": "the surface with 2 Cl on its Fe atom", "formula": "Fe₇₆Cl₂", "other_starts_relaxed_by_dft_lie_higher_by_eV": [0.0, 0.09, 0.12, 0.13], "bonded_neighbours_Å": {"Fe76": "Fe64 2.29, Fe59 2.53, Fe63 2.54, Fe68 2.83, Cl77 2.32, Cl78 2.32"}, "bonds_that_tie_it_to_the_surface_Å": {"Fe76": [2.29, 2.53, 2.54, 2.83]}, "ligands'_bonds_to_metal_atoms_Å": ["Cl: Cl77–Fe63 2.59, Cl77–Fe67 2.71, Cl77–Fe68 2.47, Cl77–Fe76 2.32", "Cl: Cl78–Fe55 2.69, Cl78–Fe59 2.51, Cl78–Fe60 2.58, Cl78–Fe76 2.32"], "rise_from_its_starting_place_Å": 0.05, "bader_charges_e": {"Fe76": 0.55, "Cl77": -0.65, "Cl78": -0.65, "sum over the ligands": -1.3}, "moments_muB": {"cell": 212.92, "Fe76": 3.05, "Cl77": 0.15, "Cl78": 0.13}, "work_function_eV": 4.68, "d_band_centres_from_the_fermi_level_eV": {"Fe76": -1.51}, "dipole_e_Å": 0.24}, {"state": "NH₃", "formula": "NH₃", "bader_charges_e": {"N1": -1.05}}, {"state": "the surface without its Fe atom", "formula": "Fe₇₅", "other_starts_relaxed_by_dft_lie_higher_by_eV": [0.0, 0.0, 0.0], "moments_muB": {"cell": 209.74}, "work_function_eV": 4.97, "dipole_e_Å": 0.0}, {"state": "FeCl₂(NH₃)", "formula": "FeNH₃Cl₂", "bonded_neighbours_Å": {"Fe1": "N4 2.11, Cl2 2.15, Cl3 2.15"}, "bader_charges_e": {"Fe1": 1.19, "Cl2": -0.65, "Cl3": -0.65, "N4": -1.13}, "moments_muB": {"molecule": 4.0, "Fe1": 3.54, "Cl2": 0.19, "Cl3": 0.18}, "homo_lumo_gap_eV": {"r²SCAN+rVV10": 1.78}, "positions_Å": "Fe1 8.19 7.37 8.02; Cl2 6.34 7.53 6.93; Cl3 9.64 6.05 8.89; N4 8.83 9.34 8.41; H5 8.07 9.92 8.73; H6 9.20 9.77 7.56; H7 9.57 9.36 9.11"}, {"state": "HCl", "formula": "HCl", "bonded_neighbours_Å": {"H1": "Cl2 1.28"}, "bader_charges_e": {"H1": 0.29, "Cl2": -0.29}}, {"state": "H₂", "formula": "H₂", "bonded_neighbours_Å": {"H1": "H2 0.74"}, "bader_charges_e": {"H1": 0.0, "H2": 0.0}}]}, "run_times": ["r²SCAN+rVV10 relaxation in our DFT code, with the learned potential PET-OMat choosing the steps, 13 runs (75 to 82 atoms): 467 to 6,109 s each on 32 vCPUs (AMD EPYC, Intel Xeon, Intel Xeon Platinum 8259CL).", "r²SCAN+rVV10 single point in our DFT code, with a search for lower electronic states, 13 runs (75 to 82 atoms): 394 to 979 s each on 32 vCPUs (AMD EPYC, AMD EPYC 9755, Intel Xeon).", "rev-vdW-DF2 single point in our DFT code, with a search for lower electronic states, 3 runs (75 to 78 atoms): 211 to 463 s each on 32 vCPUs (AMD EPYC, Intel Xeon).", "RPBE single point in our DFT code, with a search for lower electronic states, 3 runs (75 to 78 atoms): 204 to 339 s each on 32 vCPUs (AMD EPYC, Intel Xeon).", "search for low forms with the learned potential PET-MAD and D3(BJ), 4 runs (75 to 82 atoms): 949 to 2,132 s each on 16 vCPUs (AMD EPYC, Intel Xeon).", "anneals by molecular dynamics, and relaxations with a learned potential, and not DFT, 3 runs (75 to 82 atoms): 36 to 117 s each on one shared H100.", "search for a molecule's low forms with the learned potential OrbMol-v2, 4 runs (2 to 7 atoms): 9 to 27 s each on 8 vCPUs (AMD EPYC).", "r²SCAN+rVV10 relaxation of a molecule in our DFT code, with the learned potential OrbMol-v2 choosing the steps, 4 runs (2 to 7 atoms): 10 to 256 s each on 16 vCPUs (AMD EPYC, Intel Xeon).", "r²SCAN+rVV10 single point of a molecule in our DFT code, with a search for lower electronic states, 4 runs (2 to 7 atoms): 36 to 181 s each on 8 vCPUs (AMD EPYC, Intel Xeon).", "rev-vdW-DF2 single point of a molecule in our DFT code, with a search for lower electronic states, 4 runs (2 to 7 atoms): 16 to 203 s each on 8 vCPUs (AMD EPYC, Intel Xeon).", "RPBE single point of a molecule in our DFT code, with a search for lower electronic states, 4 runs (2 to 7 atoms): 8 to 127 s each on 8 vCPUs (AMD EPYC, Intel Xeon).", "r²SCAN+rVV10 single point of the bulk crystal in our DFT code, with a search for lower electronic states (1 atoms): 4 s on 16 vCPUs (AMD EPYC).", "rev-vdW-DF2 single point of the bulk crystal in our DFT code, with a search for lower electronic states (1 atoms): 6 s on 16 vCPUs (AMD EPYC).", "RPBE single point of the bulk crystal in our DFT code, with a search for lower electronic states (1 atoms): 4 s on 16 vCPUs (AMD EPYC)."]}